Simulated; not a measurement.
{"material": "TiAl₂ on AlGaN₂(000-1)", "family": "contacts to nitride semiconductors", "design": {"semiconductor": "AlGaN2", "face": "(000-1)", "contact": "TiAl2"}, "name": "TiAl₂ on AlGaN₂(000-1)", "semiconductor": "AlGaN2", "semiconductor_face": "(000-1)", "contact": "TiAl2", "contact_structure": "relaxed from COD 1528043", "contact_space_group": "Cmmm", "spin": "none, so any magnetic order is left out", "terminating_element": null, "segregated_element": null, "method": "Periodic cells of alternating semiconductor and contact, each with two interfaces and its own orientation of the contact, which takes the strain. The learned potential PET-MAD chose each cell's endings and arrangement. Our DFT code then relaxed all but the semiconductor's middle in r²SCAN (PAW, 480 eV). A barrier joins r²SCAN's Fermi level to the bulk's HSE06 band edges through the electrostatic potential in that middle, with spin–orbit coupling in the valence edge. It is the named face's, and the interface energy is the mean of that face's and the opposite one's. The interface energy is against the bulk semiconductor and the strained contact, whose strain energy is the learned potential's, at the chemical potentials given, which are in the middle of any range that is left free, and against the pure element for any added atoms. That with no reservoir has each cell at the potentials that favour it least, of those that the two crystals allow with the difference between the two mixed elements held as given. A relaxation has settled once its forces are under 0.12 eV/Å and the next step promises under 0.03 eV, or once they are under 0.35 eV/Å and two steps have gained under 0.03 eV.", "check_against_measurements": {"summary": "This method failed its comparison with measurements on such contacts. Against published electron barriers of 13 contacts on GaN and AlN, it was 1.16 eV off (root mean square), though studies of n-type and p-type layers differ by more than that among themselves. Within one study, the difference between two contacts was 1.00 eV off, which is worse than the 0.42 eV of predicting none. AlGaN₂, BN, most compounds and interface energies are unchecked. That comparison came before the search was made to favour stoichiometric faces, and a rerun of most of its cases was still worse than predicting none. The calculated gaps of GaN and AlN are 3.15 and 5.61 eV, against a measured 3.43 (Liu et al., MRS Proceedings) and 6.02 (Physical Review B 82, 075208, 2010). So these values are this method's, and aren't known to be a real contact's.", "properties": {}}, "notes": ["across this face the ordered alloy is a stack of pure planes, and each face is tried with only three of its four endings, so which parent compound's layer the contact meets, and a surplus of up to a plane, needn't be a preference", "on this polar face the barrier is rough, as the potential's slope in the semiconductor's middle is followed in a straight line to the face", "every interface is clean and at 0 K; the search lets the outer 3 to 4 Å of each crystal mix, which for a reactive metal can take up most or all of the contact, as that may be only 11 Å thick", "the search is short and can miss the lowest arrangement, and the barriers have no image lowering or band bending", "the k-mesh is shifted to leave out the zone's centre, so states at a band's very edge aren't sampled; a negative barrier means that the Fermi level lies in the band, and its size is rough", "VASP supplied the band edges' small steps from the k-mesh to the true extrema, and the spin–orbit shift", "the two mixed elements' chemical potentials differ as the energies of formation of AlN and GaN do, or as nearly as the contact allows", "in choosing the cells, any more or less N than a stoichiometric face has was priced at whichever end of the semiconductor's range of chemical potentials favours it least", "AlGaN₂ is an ordered crystal, which stands for the alloy with equal parts", "the search could add or remove outer atoms, so the element that meets the contact needn't be the one that usually ends this face"], "caution": "Some of these results are doubtful; see the notes after them.", "electron_barrier_eV": 1.2, "hole_barrier_eV": 2.99, "hse06_band_gap_eV": 4.18, "interface_energy_J_per_m2": 0.01, "interface_energy_with_no_reservoir_J_per_m2": 0.01, "values_are": "means over the cells", "cells_without_a_result": 0, "barrier_standard_error_eV": 0.19, "barrier_standard_error_is": "from the 0.27 eV by which such a contact's cells usually scatter", "chemical_potentials_against_the_elements_eV": {"Al": -0.71, "Ga": 0.0, "N": -1.91, "Ti": 0.0}, "cells": [{"contact_face": "(001)", "contact_strains_percent": [0.5, -3.8], "area_angstrom2": 68.5, "formula": "Al79Ga32N81Ti23", "electron_barrier_eV": 1.11, "hole_barrier_eV": 3.07, "interface_energy_J_per_m2": 0.23, "rough_electron_barrier_at_the_opposite_face_eV": 1.15, "k_mesh": [4, 4, 1], "largest_force_eV_per_angstrom": 0.083, "relaxation_settled": true, "thickest_mixed_layer_angstrom": 0.4, "contact_atoms": 62, "contact_atoms_over_3.6_angstrom_from_the_semiconductors": 31, "structure_from_the_learned_potential": {"lattice_angstrom": [[-3.145, 5.448, 0.0], [-7.864, -8.172, 0.0], [3.445, 3.001, 38.172]], "species": ["Al", "Al", "Al", "Al", "Al", "Al", "Al", "Al", "Al", "Ti", "Ti", "Ti", "Ti", "Al", "Al", "Al", "Ti", "N", "N", "N", "N", "N", "N", "N", "N", "Al", "Al", "Al", "Al", "Al", "Al", "Al", "Al", "N", "N", "N", "N", "N", "N", "N", "N", "Ga", "Ga", "Ga", "Ga", "Ga", "Ga", "Ga", "Ga", "N", "N", "N", "N", "N", "N", "N", "N", "Al", "Al", "Al", "Al", "Al", "Al", "Al", "Al", "N", "N", "N", "N", "N", "N", "N", "N", "Ga", "Ga", "Ga", "Ga", "Ga", "Ga", "Ga", "Ga", "N", "N", "N", "N", "N", "N", "N", "N", "Al", "Al", "Al", "Al", "Al", "Al", "Al", "Al", "N", "N", "N", "N", "N", "N", "N", "N", "Ga", "Ga", "Ga", "Ga", "Ga", "Ga", "Ga", "Ga", "N", "N", "N", "N", "N", "N", "N", "N", "Al", "Al", "Al", "Al", "Al", "Al", "Al", "Al", "N", "N", "N", "N", "N", "N", "N", "N", "Ga", "Ga", "Ga", "Ga", "Ga", "Ga", "Ga", "Ga", "N", "N", "N", "N", "N", "N", "N", "N", "Al", "Al", "Al", "Al", "Al", "Al", "Al", "Al", "N", "N", "N", "N", "N", "N", "N", "N", "Al", "Al", "Ti", "Ti", "Al", "Ti", "Ti", "Ti", "Ti", "N", "Al", "Al", "Al", "Al", "Al", "Al", "Al", "Al", "Al", "Ti", "Ti", "Ti", "Al", "Al", "Al", "Ti", "Ti", "Ti", "Al", "Al", "Al", "Al", "Al", "Al", "Al", "Al", "Al", "Ti", "Ti", "Ti", "Al", "Al", "Al", "Ti", "Ti", "Ti"], "cartesian_positions_angstrom": [[-8.073, -3.398, -15.59], [-2.87, 4.702, -15.576], [-5.323, -0.602, -15.563], [-5.625, 2.044, -15.546], [-5.296, -3.383, -15.527], [-8.086, -0.693, -15.515], [-2.886, 2.043, -15.504], [-2.508, -0.696, -15.511], [-7.899, -6.112, -15.458], [-9.459, -1.826, -13.247], [-6.306, -1.868, -13.225], [-4.678, 0.875, -13.09], [-4.713, -4.553, -13.093], [-1.578, 0.924, -13.094], [-3.137, -1.824, -13.064], [-7.873, -4.569, -13.052], [-3.156, 3.63, -13.014], [-7.888, -2.749, -12.387], [-4.688, -2.703, -12.372], [-6.304, -5.442, -12.372], [-6.262, -0.033, -12.363], [-0.033, 0.028, -12.366], [-3.098, -0.023, -12.359], [-9.422, -5.454, -12.36], [-4.75, 2.715, -12.334], [-7.867, -2.725, -10.466], [-4.715, -2.72, -10.455], [-6.29, -5.453, -10.453], [-3.13, -0.007, -10.446], [-7.864, -8.159, -10.446], [-9.428, -5.452, -10.442], [-6.284, -0.015, -10.438], [-4.726, 2.718, -10.421], [-4.713, -4.544, -9.925], [-3.146, 3.635, -9.92], [-4.713, 0.897, -9.91], [-6.294, -1.828, -9.913], [-7.859, -4.54, -9.911], [-9.434, -1.817, -9.913], [-3.148, -1.819, -9.894], [-1.571, 0.91, -9.896], [-7.861, -4.539, -7.921], [-9.434, -1.817, -7.92], [-6.292, -1.822, -7.92], [-4.717, -4.541, -7.921], [-3.143, 3.634, -7.916], [-3.147, -1.817, -7.911], [-1.572, 0.908, -7.912], [-4.715, 0.903, -7.912], [-4.716, 2.722, -7.284], [-6.291, -0.004, -7.286], [-6.289, -5.448, -7.286], [-9.435, -5.446, -7.283], [-4.72, -2.728, -7.282], [-7.861, -8.172, -7.282], [-7.864, -2.725, -7.282], [-3.144, -0.002, -7.277], [-7.862, -2.725, -5.374], [-6.29, -0.002, -5.375], [-4.716, 2.723, -5.374], [-6.289, -5.449, -5.376], [-4.718, -2.726, -5.373], [-3.144, -0.001, -5.37], [-9.434, -5.447, -5.374], [0.002, -0.0, -5.373], [-9.435, -1.817, -4.817], [-4.718, -4.542, -4.818], [-3.145, -1.818, -4.818], [-7.862, -4.541, -4.818], [-6.29, -1.818, -4.818], [-4.718, 0.906, -4.818], [-3.145, 3.631, -4.818], [-1.572, 0.908, -4.817], [-9.436, -1.816, -2.846], [-4.718, -4.54, -2.846], [-3.145, -1.816, -2.846], [-7.864, -4.54, -2.846], [-6.291, -1.816, -2.846], [-4.718, 0.908, -2.846], [-3.145, 3.632, -2.846], [-1.573, 0.908, -2.846], [-7.864, -2.724, -2.178], [-6.291, 0.0, -2.178], [-4.718, 2.724, -2.178], [-6.291, -5.448, -2.178], [-4.718, -2.724, -2.178], [-3.145, 0.0, -2.178], [-9.436, -5.448, -2.178], [0.0, 0.0, -2.178], [-7.864, -2.724, -0.286], [-6.291, 0.0, -0.286], [-4.718, 2.724, -0.286], [-6.291, -5.448, -0.286], [-4.718, -2.724, -0.286], [-3.145, 0.0, -0.286], [-9.436, -5.448, -0.286], [0.0, 0.0, -0.286], [-9.436, -1.816, 0.286], [-4.718, -4.54, 0.286], [-3.145, -1.816, 0.286], [-7.864, -4.54, 0.286], [-6.291, -1.816, 0.286], [-4.718, 0.908, 0.286], [-3.145, 3.632, 0.286], [-1.573, 0.908, 0.286], [-9.436, -1.816, 2.252], [-4.718, -4.54, 2.252], [-3.145, -1.816, 2.252], [-7.864, -4.54, 2.252], [-6.291, -1.816, 2.252], [-4.718, 0.908, 2.252], [-3.145, 3.632, 2.252], [-1.573, 0.908, 2.252], [-7.864, -2.724, 2.919], [-6.291, 0.0, 2.919], [-4.718, 2.724, 2.919], [-6.291, -5.448, 2.919], [-4.718, -2.724, 2.919], [-3.145, 0.0, 2.919], [-9.436, -5.448, 2.919], [0.0, 0.0, 2.919], [-7.864, -2.725, 4.804], [-6.288, -0.002, 4.798], [-4.716, 2.726, 4.801], [-6.292, -5.449, 4.801], [-4.716, -2.724, 4.799], [-3.144, 0.001, 4.8], [-9.436, -5.446, 4.802], [0.002, 0.002, 4.802], [-9.438, -1.816, 5.402], [-4.717, -4.544, 5.39], [-3.145, -1.815, 5.392], [-7.864, -4.543, 5.4], [-6.289, -1.818, 5.393], [-4.718, 0.908, 5.392], [-3.144, 3.636, 5.4], [-1.573, 0.91, 5.396], [-4.715, -4.546, 7.329], [-4.718, 0.916, 7.332], [-3.142, -1.817, 7.334], [-6.285, -1.822, 7.335], [-1.576, 0.915, 7.338], [-3.148, 3.64, 7.346], [-7.868, -4.544, 7.348], [-9.438, -1.812, 7.35], [-4.712, -2.736, 8.02], [-3.149, 0.005, 8.024], [-7.861, -2.724, 8.023], [-4.717, 2.726, 8.027], [-6.286, -0.001, 8.03], [-6.285, -5.439, 8.04], [-1.583, 2.723, 8.048], [-0.01, 0.012, 8.052], [-3.164, -0.011, 9.874], [-4.686, -2.752, 9.881], [-6.265, -0.02, 9.884], [-7.841, -2.735, 9.884], [-4.73, 2.718, 9.895], [-6.285, -5.44, 9.905], [-1.612, 2.72, 9.917], [-7.868, -8.153, 9.92], [-3.145, -1.82, 10.467], [-9.401, -1.803, 10.485], [-6.258, -1.843, 10.485], [-7.893, -4.547, 10.493], [-3.174, 3.647, 10.525], [-4.714, 0.937, 10.565], [-4.68, -4.548, 10.582], [-1.614, 0.921, 10.605], [-3.141, -1.751, 12.379], [-5.47, -4.479, 12.437], [-9.076, -1.76, 12.462], [-6.074, -1.831, 12.468], [-0.726, 1.023, 12.46], [-8.186, -4.453, 12.485], [-3.359, 3.812, 12.512], [-3.339, 0.982, 12.513], [-5.962, 0.967, 12.52], [-4.589, -0.58, 12.784], [-1.773, -0.373, 14.504], [-1.977, 2.394, 14.506], [-7.42, -0.439, 14.519], [-4.383, -3.154, 14.514], [-4.696, 2.342, 14.506], [-7.034, -5.834, 14.538], [-9.933, -3.161, 14.6], [-7.26, -3.061, 14.605], [-4.651, -0.367, 14.684], [-5.799, -1.847, 16.554], [-8.414, -4.557, 16.557], [-3.161, 0.888, 16.544], [-5.703, -4.49, 16.552], [-8.336, -7.208, 16.549], [-3.082, -1.77, 16.535], [-6.132, 1.028, 16.521], [-8.786, -1.685, 16.576], [-3.532, 3.752, 16.536], [-4.608, -0.372, 18.555], [-7.236, -3.092, 18.55], [-1.993, 2.359, 18.552], [-7.316, -0.431, 18.558], [-9.959, -3.164, 18.552], [-4.706, 2.278, 18.557], [-4.386, -3.134, 18.57], [-7.017, -5.845, 18.58], [-1.782, -0.404, 18.571], [-5.812, -1.858, 20.546], [-8.424, -4.542, 20.557], [-3.175, 0.911, 20.563], [-5.7, -4.494, 20.654], [-8.32, -7.207, 20.644], [-3.099, -1.769, 20.636], [-6.125, 1.015, 20.591], [-8.747, -1.706, 20.543], [-3.527, 3.751, 20.547]]}, "structure_relaxed_in_r2scan": {"lattice_angstrom": [[-3.145, 5.448, 0.0], [-7.864, -8.172, 0.0], [3.442, 2.99, 38.138]], "species": ["Al", "Al", "Al", "Al", "Al", "Al", "Al", "Al", "Al", "Ti", "Ti", "Ti", "Ti", "Al", "Al", "Al", "Ti", "N", "N", "N", "N", "N", "N", "N", "N", "Al", "Al", "Al", "Al", "Al", "Al", "Al", "Al", "N", "N", "N", "N", "N", "N", "N", "N", "Ga", "Ga", "Ga", "Ga", "Ga", "Ga", "Ga", "Ga", "N", "N", "N", "N", "N", "N", "N", "N", "Al", "Al", "Al", "Al", "Al", "Al", "Al", "Al", "N", "N", "N", "N", "N", "N", "N", "N", "Ga", "Ga", "Ga", "Ga", "Ga", "Ga", "Ga", "Ga", "N", "N", "N", "N", "N", "N", "N", "N", "Al", "Al", "Al", "Al", "Al", "Al", "Al", "Al", "N", "N", "N", "N", "N", "N", "N", "N", "Ga", "Ga", "Ga", "Ga", "Ga", "Ga", "Ga", "Ga", "N", "N", "N", "N", "N", "N", "N", "N", "Al", "Al", "Al", "Al", "Al", "Al", "Al", "Al", "N", "N", "N", "N", "N", "N", "N", "N", "Ga", "Ga", "Ga", "Ga", "Ga", "Ga", "Ga", "Ga", "N", "N", "N", "N", "N", "N", "N", "N", "Al", "Al", "Al", "Al", "Al", "Al", "Al", "Al", "N", "N", "N", "N", "N", "N", "N", "N", "Al", "Al", "Ti", "Ti", "Al", "Ti", "Ti", "Ti", "Ti", "N", "Al", "Al", "Al", "Al", "Al", "Al", "Al", "Al", "Al", "Ti", "Ti", "Ti", "Al", "Al", "Al", "Ti", "Ti", "Ti", "Al", "Al", "Al", "Al", "Al", "Al", "Al", "Al", "Al", "Ti", "Ti", "Ti", "Al", "Al", "Al", "Ti", "Ti", "Ti"], "cartesian_positions_angstrom": [[-8.063, -3.373, -15.567], [-2.878, 4.726, -15.543], [-5.343, -0.609, -15.564], [-5.653, 2.055, -15.526], [-5.281, -3.388, -15.522], [-8.091, -0.679, -15.52], [-2.887, 2.053, -15.485], [-2.52, -0.67, -15.474], [-7.905, -6.087, -15.428], [-9.426, -1.826, -13.286], [-6.308, -1.87, -13.276], [-4.642, 0.864, -13.155], [-4.68, -4.544, -13.098], [-1.552, 0.934, -13.115], [-3.122, -1.821, -13.089], [-7.858, -4.574, -13.077], [-3.148, 3.632, -13.026], [-7.895, -2.762, -12.381], [-4.702, -2.685, -12.386], [-6.29, -5.431, -12.38], [-6.246, -0.044, -12.386], [-0.024, 0.028, -12.362], [-3.082, -0.018, -12.349], [-9.42, -5.444, -12.352], [-4.752, 2.696, -12.351], [-7.872, -2.722, -10.493], [-4.721, -2.715, -10.488], [-6.292, -5.453, -10.487], [-3.134, -0.0, -10.471], [-7.865, -8.159, -10.473], [-9.432, -5.446, -10.465], [-6.279, -0.016, -10.478], [-4.727, 2.713, -10.459], [-4.711, -4.541, -9.927], [-3.151, 3.634, -9.905], [-4.717, 0.898, -9.894], [-6.296, -1.824, -9.904], [-7.859, -4.537, -9.902], [-9.437, -1.813, -9.898], [-3.149, -1.818, -9.896], [-1.571, 0.914, -9.887], [-7.861, -4.538, -7.941], [-9.435, -1.815, -7.939], [-6.293, -1.82, -7.941], [-4.716, -4.541, -7.95], [-3.146, 3.634, -7.937], [-3.147, -1.817, -7.935], [-1.572, 0.91, -7.931], [-4.717, 0.904, -7.933], [-4.718, 2.722, -7.276], [-6.293, -0.002, -7.279], [-6.287, -5.445, -7.28], [-9.435, -5.445, -7.275], [-4.72, -2.727, -7.28], [-7.862, -8.171, -7.273], [-7.864, -2.724, -7.275], [-3.144, -0.002, -7.272], [-7.864, -2.724, -5.382], [-6.293, -0.001, -5.383], [-4.719, 2.723, -5.381], [-6.29, -5.447, -5.384], [-4.719, -2.726, -5.384], [-3.146, -0.001, -5.379], [-9.436, -5.447, -5.381], [0.0, -0.0, -5.38], [-9.437, -1.816, -4.807], [-4.719, -4.541, -4.807], [-3.147, -1.818, -4.807], [-7.864, -4.541, -4.807], [-6.291, -1.817, -4.808], [-4.72, 0.906, -4.808], [-3.147, 3.631, -4.806], [-1.574, 0.908, -4.806], [-9.436, -1.816, -2.846], [-4.718, -4.54, -2.846], [-3.145, -1.816, -2.846], [-7.864, -4.54, -2.846], [-6.291, -1.816, -2.846], [-4.718, 0.908, -2.846], [-3.145, 3.632, -2.846], [-1.573, 0.908, -2.846], [-7.864, -2.724, -2.178], [-6.291, 0.0, -2.178], [-4.718, 2.724, -2.178], [-6.291, -5.448, -2.178], [-4.718, -2.724, -2.178], [-3.145, 0.0, -2.178], [-9.436, -5.448, -2.178], [0.0, 0.0, -2.178], [-7.864, -2.724, -0.286], [-6.291, 0.0, -0.286], [-4.718, 2.724, -0.286], [-6.291, -5.448, -0.286], [-4.718, -2.724, -0.286], [-3.145, 0.0, -0.286], [-9.436, -5.448, -0.286], [0.0, 0.0, -0.286], [-9.436, -1.816, 0.286], [-4.718, -4.54, 0.286], [-3.145, -1.816, 0.286], [-7.864, -4.54, 0.286], [-6.291, -1.816, 0.286], [-4.718, 0.908, 0.286], [-3.145, 3.632, 0.286], [-1.573, 0.908, 0.286], [-9.436, -1.816, 2.252], [-4.718, -4.54, 2.252], [-3.145, -1.816, 2.252], [-7.864, -4.54, 2.252], [-6.291, -1.816, 2.252], [-4.718, 0.908, 2.252], [-3.145, 3.632, 2.252], [-1.573, 0.908, 2.252], [-7.864, -2.724, 2.919], [-6.291, 0.0, 2.919], [-4.718, 2.724, 2.919], [-6.291, -5.448, 2.919], [-4.718, -2.724, 2.919], [-3.145, 0.0, 2.919], [-9.436, -5.448, 2.919], [0.0, 0.0, 2.919], [-7.865, -2.726, 4.818], [-6.29, -0.003, 4.81], [-4.716, 2.726, 4.81], [-6.293, -5.452, 4.815], [-4.718, -2.727, 4.81], [-3.144, 0.0, 4.811], [-9.436, -5.446, 4.815], [0.003, 0.002, 4.814], [-9.438, -1.817, 5.402], [-4.718, -4.544, 5.382], [-3.145, -1.817, 5.38], [-7.864, -4.544, 5.392], [-6.288, -1.819, 5.385], [-4.718, 0.909, 5.381], [-3.146, 3.636, 5.393], [-1.572, 0.907, 5.388], [-4.716, -4.547, 7.34], [-4.717, 0.916, 7.338], [-3.14, -1.822, 7.336], [-6.283, -1.828, 7.346], [-1.568, 0.91, 7.348], [-3.149, 3.644, 7.358], [-7.865, -4.545, 7.36], [-9.433, -1.817, 7.376], [-4.704, -2.735, 8.001], [-3.148, -0.001, 7.99], [-7.853, -2.73, 8.009], [-4.717, 2.726, 8.009], [-6.284, -0.005, 7.997], [-6.282, -5.439, 8.023], [-1.584, 2.72, 8.013], [-0.007, 0.009, 8.047], [-3.162, -0.02, 9.863], [-4.679, -2.749, 9.894], [-6.269, -0.032, 9.878], [-7.824, -2.746, 9.91], [-4.728, 2.72, 9.91], [-6.288, -5.44, 9.923], [-1.614, 2.711, 9.908], [-7.858, -8.156, 9.961], [-3.139, -1.818, 10.466], [-9.384, -1.804, 10.435], [-6.24, -1.842, 10.448], [-7.907, -4.567, 10.455], [-3.171, 3.63, 10.499], [-4.716, 0.928, 10.514], [-4.669, -4.541, 10.54], [-1.635, 0.915, 10.552], [-3.11, -1.716, 12.397], [-5.483, -4.505, 12.449], [-9.067, -1.774, 12.404], [-6.103, -1.836, 12.446], [-0.743, 1.024, 12.464], [-8.222, -4.427, 12.45], [-3.336, 3.824, 12.487], [-3.378, 1.055, 12.421], [-5.958, 0.991, 12.455], [-4.594, -0.543, 12.766], [-1.782, -0.361, 14.48], [-2.009, 2.385, 14.496], [-7.418, -0.435, 14.504], [-4.389, -3.154, 14.467], [-4.722, 2.354, 14.488], [-7.055, -5.842, 14.515], [-9.946, -3.143, 14.593], [-7.253, -3.072, 14.589], [-4.642, -0.351, 14.653], [-5.805, -1.842, 16.547], [-8.426, -4.552, 16.57], [-3.178, 0.888, 16.556], [-5.713, -4.488, 16.522], [-8.339, -7.207, 16.534], [-3.094, -1.767, 16.494], [-6.147, 1.04, 16.52], [-8.788, -1.685, 16.592], [-3.549, 3.76, 16.547], [-4.625, -0.357, 18.549], [-7.248, -3.078, 18.553], [-2.006, 2.369, 18.544], [-7.325, -0.432, 18.554], [-9.964, -3.167, 18.549], [-4.724, 2.276, 18.554], [-4.4, -3.132, 18.564], [-7.027, -5.84, 18.571], [-1.796, -0.401, 18.556], [-5.828, -1.852, 20.542], [-8.44, -4.547, 20.547], [-3.188, 0.905, 20.548], [-5.71, -4.495, 20.635], [-8.331, -7.203, 20.613], [-3.106, -1.764, 20.625], [-6.139, 1.029, 20.586], [-8.75, -1.698, 20.523], [-3.528, 3.758, 20.518]]}}, {"contact_face": "(010)", "contact_strains_percent": [-2.3, -6.4], "area_angstrom2": 42.8, "formula": "Al52Ga20N52Ti18", "electron_barrier_eV": 1.29, "hole_barrier_eV": 2.9, "interface_energy_J_per_m2": -0.21, "rough_electron_barrier_at_the_opposite_face_eV": 1.14, "k_mesh": [6, 4, 1], "largest_force_eV_per_angstrom": 0.047, "relaxation_settled": true, "thickest_mixed_layer_angstrom": 0.6, "contact_atoms": 45, "contact_atoms_over_3.6_angstrom_from_the_semiconductors": 24, "structure_from_the_learned_potential": {"lattice_angstrom": [[4.718, 2.724, 0.0], [-6.291, 5.448, 0.0], [-1.113, -0.919, 40.56]], "species": ["Ti", "Ti", "Al", "Al", "Al", "Ti", "Al", "Ti", "Ti", "Ti", "N", "N", "N", "N", "N", "Al", "Al", "Al", "Al", "Al", "N", "N", "N", "N", "N", "Ga", "Ga", "Ga", "Ga", "Ga", "N", "N", "N", "N", "N", "Al", "Al", "Al", "Al", "Al", "N", "N", "N", "N", "N", "Ga", "Ga", "Ga", "Ga", "Ga", "N", "N", "N", "N", "N", "Al", "Al", "Al", "Al", "Al", "N", "N", "N", "N", "N", "Ga", "Ga", "Ga", "Ga", "Ga", "N", "N", "N", "N", "N", "Al", "Al", "Al", "Al", "Al", "N", "N", "N", "N", "N", "Ga", "Ga", "Ga", "Ga", "Ga", "N", "N", "N", "N", "N", "Al", "Al", "Al", "Al", "Al", "N", "N", "N", "N", "N", "Al", "Al", "Ti", "Ti", "Ti", "N", "N", "Ti", "Al", "Ti", "Al", "Ti", "Al", "Al", "Al", "Al", "Al", "Al", "Al", "Ti", "Ti", "Ti", "Al", "Al", "Al", "Al", "Al", "Al", "Ti", "Ti", "Ti", "Al", "Al", "Al", "Al", "Al", "Al"], "cartesian_positions_angstrom": [[0.021, 1.289, -15.649], [1.15, 4.797, -15.642], [-4.717, 4.51, -15.501], [2.552, 2.373, -15.453], [-1.399, 3.742, -15.447], [-1.544, 6.374, -13.222], [1.517, 0.924, -13.141], [0.068, 3.592, -13.138], [3.164, 3.65, -13.09], [-3.156, 3.585, -13.11], [-3.161, 5.486, -12.478], [-6.262, 5.416, -12.352], [-0.044, 5.445, -12.345], [1.6, 2.685, -12.333], [-1.567, 2.732, -12.328], [-3.146, 5.457, -10.512], [-1.564, 8.16, -10.448], [-0.011, 5.446, -10.438], [1.581, 2.715, -10.433], [-1.567, 2.726, -10.42], [-3.151, 3.643, -9.931], [-4.71, 6.344, -9.91], [-1.586, 6.345, -9.908], [3.154, 3.629, -9.903], [0.007, 3.631, -9.897], [-4.713, 6.348, -7.924], [-3.148, 3.64, -7.926], [-1.58, 6.352, -7.922], [3.149, 3.629, -7.912], [0.004, 3.632, -7.909], [-1.577, 2.726, -7.288], [0.001, 5.451, -7.287], [1.575, 2.718, -7.283], [-6.287, 5.445, -7.283], [-3.146, 5.446, -7.276], [-3.144, 5.447, -5.37], [-1.573, 2.724, -5.376], [0.002, 5.449, -5.376], [0.003, -0.001, -5.374], [1.574, 2.722, -5.374], [-4.718, 6.355, -4.816], [-3.145, 3.63, -4.817], [-1.572, 6.354, -4.817], [3.146, 3.631, -4.82], [0.0, 3.631, -4.821], [-4.718, 6.356, -2.846], [-3.145, 3.632, -2.846], [-1.573, 6.356, -2.846], [3.145, 3.632, -2.846], [0.0, 3.632, -2.846], [-3.145, 5.448, -2.178], [-1.573, 2.724, -2.178], [0.0, 5.448, -2.178], [0.0, 0.0, -2.178], [1.573, 2.724, -2.178], [-3.145, 5.448, -0.286], [-1.573, 2.724, -0.286], [0.0, 5.448, -0.286], [0.0, 0.0, -0.286], [1.573, 2.724, -0.286], [-4.718, 6.356, 0.286], [-3.145, 3.632, 0.286], [-1.573, 6.356, 0.286], [3.145, 3.632, 0.286], [0.0, 3.632, 0.286], [-4.718, 6.356, 2.252], [-3.145, 3.632, 2.252], [-1.573, 6.356, 2.252], [3.145, 3.632, 2.252], [0.0, 3.632, 2.252], [-3.145, 5.448, 2.919], [-1.573, 2.724, 2.919], [0.0, 5.448, 2.919], [0.0, 0.0, 2.919], [1.573, 2.724, 2.919], [-3.144, 5.449, 4.804], [-1.571, 2.724, 4.802], [0.002, 5.45, 4.801], [0.001, 0.001, 4.803], [1.574, 2.724, 4.802], [-4.72, 6.357, 5.397], [-3.144, 3.631, 5.393], [-1.571, 6.356, 5.393], [3.145, 3.631, 5.398], [0.002, 3.633, 5.392], [-3.143, 3.631, 7.337], [0.002, 3.634, 7.334], [-1.569, 6.358, 7.339], [3.144, 3.632, 7.346], [1.567, 0.913, 7.344], [-1.567, 2.726, 8.025], [0.003, 5.446, 8.03], [-3.147, 5.452, 8.014], [1.568, 2.729, 8.042], [-6.294, 5.446, 8.041], [-1.56, 2.736, 9.89], [0.012, 5.447, 9.896], [-3.142, 5.447, 9.872], [1.557, 2.737, 9.912], [-6.3, 5.441, 9.912], [-0.01, 3.646, 10.546], [3.14, 3.641, 10.516], [-4.719, 6.353, 10.503], [-3.131, 3.641, 10.47], [-1.575, 6.337, 10.51], [-3.009, 3.729, 12.333], [0.025, 3.646, 12.485], [-4.766, 6.38, 12.479], [3.139, 3.525, 12.505], [-1.604, 6.411, 12.506], [1.546, 4.678, 13.047], [-4.659, 4.465, 13.033], [-1.807, 4.425, 14.824], [3.135, 1.342, 14.662], [1.825, 3.573, 14.914], [0.447, 5.722, 14.514], [-5.483, 5.262, 14.919], [-0.409, 2.086, 14.65], [-2.325, 2.615, 16.77], [1.324, 1.686, 16.806], [-1.301, 6.227, 16.793], [-3.646, 4.865, 16.762], [0.021, 3.974, 16.765], [3.681, 3.053, 16.801], [-1.811, 4.415, 18.702], [1.85, 3.511, 18.711], [-5.485, 5.323, 18.721], [0.545, 5.78, 18.914], [-0.506, 2.148, 18.913], [-3.124, 6.686, 18.92], [-2.34, 2.608, 20.836], [1.334, 1.683, 20.842], [-1.291, 6.228, 20.838], [-3.648, 4.871, 21.026], [0.029, 3.938, 21.013], [3.678, 3.071, 21.02], [0.539, 5.781, 22.955], [-0.514, 2.144, 22.974], [-3.12, 6.662, 22.996], [-5.471, 5.31, 22.984], [-1.837, 4.433, 23.02], [1.851, 3.5, 22.989]]}, "structure_relaxed_in_r2scan": {"lattice_angstrom": [[4.718, 2.724, 0.0], [-6.291, 5.448, 0.0], [-1.098, -0.966, 40.551]], "species": ["Ti", "Ti", "Al", "Al", "Al", "Ti", "Al", "Ti", "Ti", "Ti", "N", "N", "N", "N", "N", "Al", "Al", "Al", "Al", "Al", "N", "N", "N", "N", "N", "Ga", "Ga", "Ga", "Ga", "Ga", "N", "N", "N", "N", "N", "Al", "Al", "Al", "Al", "Al", "N", "N", "N", "N", "N", "Ga", "Ga", "Ga", "Ga", "Ga", "N", "N", "N", "N", "N", "Al", "Al", "Al", "Al", "Al", "N", "N", "N", "N", "N", "Ga", "Ga", "Ga", "Ga", "Ga", "N", "N", "N", "N", "N", "Al", "Al", "Al", "Al", "Al", "N", "N", "N", "N", "N", "Ga", "Ga", "Ga", "Ga", "Ga", "N", "N", "N", "N", "N", "Al", "Al", "Al", "Al", "Al", "N", "N", "N", "N", "N", "Al", "Al", "Ti", "Ti", "Ti", "N", "N", "Ti", "Al", "Ti", "Al", "Ti", "Al", "Al", "Al", "Al", "Al", "Al", "Al", "Ti", "Ti", "Ti", "Al", "Al", "Al", "Al", "Al", "Al", "Ti", "Ti", "Ti", "Al", "Al", "Al", "Al", "Al", "Al"], "cartesian_positions_angstrom": [[0.007, 1.306, -15.621], [1.131, 4.866, -15.625], [-4.779, 4.536, -15.49], [2.481, 2.457, -15.482], [-1.394, 3.764, -15.478], [-1.522, 6.356, -13.215], [1.49, 0.926, -13.174], [0.126, 3.547, -13.189], [3.202, 3.678, -13.08], [-3.146, 3.572, -13.132], [-3.17, 5.504, -12.5], [-6.257, 5.396, -12.332], [-0.034, 5.439, -12.35], [1.615, 2.678, -12.324], [-1.556, 2.74, -12.324], [-3.151, 5.462, -10.552], [-1.566, 8.156, -10.458], [-0.01, 5.444, -10.463], [1.58, 2.716, -10.454], [-1.565, 2.73, -10.442], [-3.151, 3.648, -9.927], [-4.711, 6.345, -9.902], [-1.586, 6.341, -9.9], [3.153, 3.632, -9.89], [0.009, 3.633, -9.883], [-4.712, 6.348, -7.941], [-3.149, 3.642, -7.95], [-1.581, 6.348, -7.94], [3.148, 3.63, -7.928], [0.005, 3.633, -7.925], [-1.578, 2.728, -7.28], [0.002, 5.452, -7.279], [1.576, 2.717, -7.274], [-6.287, 5.443, -7.277], [-3.146, 5.445, -7.268], [-3.145, 5.446, -5.377], [-1.575, 2.725, -5.382], [0.001, 5.449, -5.383], [0.002, -0.002, -5.382], [1.574, 2.721, -5.38], [-4.718, 6.354, -4.806], [-3.146, 3.631, -4.806], [-1.572, 6.355, -4.807], [3.146, 3.632, -4.81], [0.0, 3.632, -4.81], [-4.718, 6.356, -2.846], [-3.145, 3.632, -2.846], [-1.573, 6.356, -2.846], [3.145, 3.632, -2.846], [0.0, 3.632, -2.846], [-3.145, 5.448, -2.178], [-1.573, 2.724, -2.178], [0.0, 5.448, -2.178], [0.0, 0.0, -2.178], [1.573, 2.724, -2.178], [-3.145, 5.448, -0.286], [-1.573, 2.724, -0.286], [0.0, 5.448, -0.286], [0.0, 0.0, -0.286], [1.573, 2.724, -0.286], [-4.718, 6.356, 0.286], [-3.145, 3.632, 0.286], [-1.573, 6.356, 0.286], [3.145, 3.632, 0.286], [0.0, 3.632, 0.286], [-4.718, 6.356, 2.252], [-3.145, 3.632, 2.252], [-1.573, 6.356, 2.252], [3.145, 3.632, 2.252], [0.0, 3.632, 2.252], [-3.145, 5.448, 2.919], [-1.573, 2.724, 2.919], [0.0, 5.448, 2.919], [0.0, 0.0, 2.919], [1.573, 2.724, 2.919], [-3.145, 5.45, 4.814], [-1.572, 2.724, 4.813], [0.001, 5.45, 4.811], [0.0, 0.001, 4.814], [1.574, 2.725, 4.813], [-4.719, 6.358, 5.387], [-3.144, 3.633, 5.384], [-1.57, 6.357, 5.386], [3.146, 3.632, 5.39], [0.001, 3.634, 5.383], [-3.14, 3.634, 7.345], [0.003, 3.636, 7.343], [-1.567, 6.357, 7.348], [3.146, 3.631, 7.356], [1.569, 0.912, 7.352], [-1.566, 2.727, 8.006], [0.008, 5.449, 8.01], [-3.145, 5.452, 7.997], [1.568, 2.728, 8.016], [-6.29, 5.446, 8.014], [-1.56, 2.735, 9.899], [0.021, 5.446, 9.906], [-3.14, 5.45, 9.885], [1.552, 2.73, 9.916], [-6.301, 5.436, 9.914], [-0.008, 3.646, 10.512], [3.139, 3.636, 10.462], [-4.721, 6.352, 10.464], [-3.125, 3.647, 10.465], [-1.563, 6.334, 10.471], [-2.978, 3.756, 12.348], [0.036, 3.645, 12.474], [-4.808, 6.374, 12.452], [3.081, 3.494, 12.45], [-1.583, 6.381, 12.478], [1.567, 4.685, 12.993], [-4.662, 4.464, 13.013], [-1.77, 4.461, 14.832], [3.117, 1.318, 14.643], [1.811, 3.551, 14.898], [0.515, 5.746, 14.489], [-5.508, 5.242, 14.894], [-0.442, 2.07, 14.617], [-2.327, 2.618, 16.745], [1.298, 1.676, 16.802], [-1.299, 6.232, 16.79], [-3.647, 4.871, 16.755], [0.025, 3.979, 16.762], [3.661, 3.04, 16.798], [-1.818, 4.412, 18.702], [1.849, 3.514, 18.709], [-5.497, 5.318, 18.724], [0.539, 5.779, 18.91], [-0.508, 2.146, 18.912], [-3.134, 6.686, 18.918], [-2.353, 2.602, 20.839], [1.332, 1.685, 20.848], [-1.297, 6.224, 20.842], [-3.656, 4.866, 21.032], [0.018, 3.932, 21.005], [3.674, 3.072, 21.016], [0.534, 5.777, 22.954], [-0.524, 2.14, 22.986], [-3.135, 6.653, 22.988], [-5.487, 5.305, 22.98], [-1.839, 4.416, 22.994], [1.843, 3.498, 22.981]]}}], "notes_on_the_results": {"notes": ["a negative interface energy may mean that the two crystals gain by reacting, or may come from where a free chemical potential was put in its range. The barrier is that of the arrangements found, and another search could give a different one"]}, "run_times": ["structure search with the learned potential PET-MAD, 2 runs (142 to 215 atoms): 848 to 1,261 s each on 16 vCPUs (AMD EPYC).", "r²SCAN relaxation in our DFT code, 2 runs (142 to 215 atoms): 268 to 405 s each on 16 vCPUs (Intel Xeon).", "r²SCAN single point in our DFT code (215 atoms): 1,265 s on 16 vCPUs (AMD EPYC).", "r²SCAN single point in our DFT code (142 atoms): 117 s on 16 vCPUs (AMD EPYC)."]}